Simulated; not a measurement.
{"formula": "CsCOF3", "space_group": "P2_1/c", "property": "spin–orbit splittings at the band edges", "method": {"name": "r²SCAN with spin–orbit coupling", "program": "dft", "known_error": "In our tests on 11 semiconductors with no atom heavier than tellurium, r²SCAN's split-off energies were typically 5% under the measured ones (in Carrier and Wei, arXiv:cond-mat/0403409), while its gaps are usually too narrow, and its spin splittings have had only one test against measurement (Sakano et al., arXiv:1205.3005)."}, "notes": ["The bands, and so the gap, were made self-consistent with spin–orbit coupling, with no atom moved.", "The crystal has an inversion, which with time reversal keeps every level twofold, so no band's spins are split.", "Coordinates of k are in the reciprocal axes of the conventional cell.", "The remaining notes are on the crystal's structure and ground state.", "The gap of a halide in r²SCAN is typically 25 to 35% too narrow, by our tests."], "structure": {"cell": {"a": 5.906, "b": 7.764, "c": 9.513, "beta": 90.67}, "sites": [["Cs", "4e", 0.2289, 0.1567, 0.1811], ["C", "4e", 0.2397, 0.7062, 0.0645], ["O", "4e", 0.0689, 0.7076, 0.5818], ["F", "4e", 0.2659, 0.6282, 0.9324], ["F", "4e", 0.2746, 0.5668, 0.1582], ["F", "4e", 0.4504, 0.703, 0.5797]], "relaxed_in": "r²SCAN", "starting_structure": "a calculated one from the Materials Project"}, "values": {"r²SCAN_gap_without_the_coupling_eV": 6.92, "r²SCAN_gap_with_the_coupling_eV": 6.92, "valence_top_at": "near k = (0.46, 0, −0.25)", "conduction_bottom_at": "Γ", "valence_spin_splitting_meV": 0, "valence_spin_splitting_coefficient_α_eV_Å": 0, "conduction_spin_splitting_meV": 0, "conduction_spin_splitting_coefficient_α_eV_Å": 0}, "ground_state": {"method": "r²SCAN", "program": "dft", "energy_above_hull_meV_per_atom": 0, "magnetic_order": "none"}, "notes_on_the_results": {"notes": ["Without the coupling, neither edge is a threefold level that lies clear of the other bands, so no split-off energy is given."]}, "run_times": {"this_property": ["r²SCAN+SOC single point with band energies (24 atoms, 24 k-points, with a search for the band edges over many further k-points): 16 s on 16 vCPUs (AMD EPYC)."]}}